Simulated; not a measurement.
{"formula": "YCrUO6", "space_group": "P-31c", "property": "magnetic ground state among collinear orders", "method": {"name": "r²SCAN+U (U = 1 eV on Cr and 1 eV on uranium)", "program": "dft", "known_error": "On oxides and halides with a U in our tests, it told rightly whether a magnet has a net moment or is an antiferromagnet in 158 of 184, missed measured ordered moments by 0.3 μB on average, and gave an order to 10 of 11 that really have none."}, "notes": ["The moments are spins alone, and a site's is that within a sphere whose radius is about 0.4 of its atom's shortest bond.", "The values with spin–orbit coupling rest on a further run, with no atom moved and the spins started along c. All the others leave it out.", "In our tests on oxides, the gap in r²SCAN with a U missed measured ones by 0.5 eV on average, and was about as often too wide as too narrow.", "With spin–orbit coupling a gap in r²SCAN+U is usually too narrow, so it needn't be nearer the real one than the gap without."], "caution": "Some of these results are doubtful; see the notes after them.", "values": {"magnetic_order": "antiferromagnetic", "kind_of_order_is_decided_in_this_method": false, "net_moment_μB_per_formula_unit": 0.0, "site_moments_μB": {"Cr": [2.39, -2.39]}, "with_spin_orbit": {"sizes_of_spin_moments_μB": {"Cr": 2.39}}, "without_it_on_the_same_k_points": {"sizes_of_spin_moments_μB": {"Cr": 2.39}}, "list_of_orders": [{"order": "the ground state's order (spins opposed in 2/3 of the Cr–Cr pairs at 5.32 Å and 1/3 at 5.73 Å)", "energy_meV_per_magnetic_atom": -0.5}, {"order": "spins opposed in 2/3 of the Cr–Cr pairs at 5.32 Å and half at 5.73 Å", "energy_meV_per_magnetic_atom": -0.3}, {"order": "spins opposed in none of the Cr–Cr pairs at 5.32 Å and all at 5.73 Å", "energy_meV_per_magnetic_atom": -0.2}, {"order": "spins opposed in none of the Cr–Cr pairs at 5.32 Å and half at 5.73 Å", "energy_meV_per_magnetic_atom": -0.1}, {"order": "parallel spins", "energy_meV_per_magnetic_atom": 0}]}, "structure": {"cell": {"a": 5.319, "c": 9.685}, "sites": [["Y", "2b", 0, 0, 0], ["Cr", "2c", "1/3", "2/3", 0.25], ["U", "2d", "2/3", "1/3", 0.25], ["O", "12i", 0.0129, 0.3578, 0.138]], "relaxed_in": "r²SCAN+U (U = 1 eV on Cr and 1 eV on uranium)", "starting_structure": "a calculated one from the Alexandria database"}, "ground_state": {"method": "r²SCAN+U", "program": "dft", "energy_above_hull_meV_per_atom": 50}, "notes_on_the_results": {"notes": ["By their coarse meshes of k-points, the list's energies can be several meV off.", "The lowest orders that were compared lie within 1 meV per magnetic atom of each other, so in this method the crystal would order only below about 10 K, if at all, unless other pairs of spins couple more strongly.", "The magnetic order is undecided, since the lowest states are too close to rank with confidence. One of them has a net moment of 3.0 μB per formula unit, and the values are for another. Spins are opposed in 2/3 of the Cr–Cr pairs at 5.32 Å and in 1/3 at 5.73 Å. The spins form (100) layers 1.5 to 3.1 Å apart, two up and two down.", "This is the lowest state found from seven collinear starts. The list's distances and energies, per Cr, are from rougher runs with fewer k-points, on the structure relaxed from parallel spins. With the full k-points, and relaxed only where that promised a gain, this state lies 0.5 meV per Cr below parallel spins. Relaxing this order promised next to no gain, so its structure is the one to which the parallel start relaxed. The gap depends on the order: in r²SCAN+U and on the same k-points, another state, with a net moment of 3.0 μB per formula unit, has a gap that is 0.22 eV narrower. The list leaves out further states, from 0.0 up.", "The ground state's band edges weren't searched for again with spin–orbit coupling, so its gap with that may be too wide."]}}